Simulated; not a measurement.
{"formula": "Ca2LaPt3", "space_group": "Cmmm", "property": "orbital make-up of the electronic states", "method": {"name": "r²SCAN, with Löwdin's projections of the states", "program": "our DFT code", "known_error": "In our tests on 61 crystals, our DFT code and VASP agreed within 0.05 eV on a centre and 1 point on a share nine times in ten, but another choice of orbitals often changes a share by 10 to 60% of itself, and typically moves a centre by 0.1 eV, or by 0.3 for an early metal's d and 0.7 for a metal's p."}, "notes": ["Our DFT code projects the states on free atoms' orbitals, made orthogonal by Löwdin's method, and our own script averages over energy, so counts and shares are approximate.", "A shell's centre is the mean energy of the middle 80% of its filled states, over all its element's atoms, and its marks are the means around their 10% and 90% points. Its count includes its share of the bonds, so a formally empty shell has one too.", "Energies are from the Fermi level, and states are counted down to −12 eV, or −17 for La 5d. A shell may have gaps between its marks, so its centre is a mean and needn't be a level. Weight in a distant band can pull a mark far out, and the centre too.", "Densities of states are of both spins, and are converged to about 5%, except beside narrow peaks and in dips. Those at the Fermi level are averaged over about 0.1 eV, so beside a steep edge they take in its tail.", "The rest of the states lies in shells that aren't named, such as most elements' outer s, or in no orbital, as between the atoms. Most metals' empty p shells aren't projected on, so their neighbours' counts and shares take in part of that weight.", "The empty d shell of Ca is projected on for the shares, and not for the counts.", "The d shells of Ca and La are wide enough to take in part of the neighbours' states, so their weight in the filled states and at the Fermi level can be too high.", "The f shell of La is empty in the free atom, so its count is mixed in from other states, and its weight in the filled states and at the Fermi level depends much on the projection.", "These states are calculated without spin–orbit coupling, which would split Pt 5d."], "values": {"filled_shells": {"La 5d": {"electrons_per_atom": 2.3, "centre_eV": -3.14, "lower_mark_eV": -4.6, "upper_mark_eV": -0.6}, "La 4f": {"electrons_per_atom": 0.2, "centre_eV": -2.61, "lower_mark_eV": -3.7, "upper_mark_eV": -0.9}, "Pt 5d": {"electrons_per_atom": 9.3, "centre_eV": -2.95, "lower_mark_eV": -3.9, "upper_mark_eV": -1.9}}, "states_at_the_fermi_level_per_eV_per_atom": 0.34, "mean_states_per_eV_per_atom_in_ranges_from_the_fermi_level": {"−1.5 to 0 eV": 0.34, "−0.3 to 0 eV": 0.32, "0 to 0.3 eV": 0.38, "0 to 1.5 eV": 0.51}, "shares_at_the_fermi_level_percent": {"La 5d": 28, "Ca 3d": 22, "Pt 5d": 16, "La 4f": 2, "the rest": 32}, "states_at_the_fermi_level_per_eV_per_atom_of_its_element": {"Ca 3d": 0.23, "La 5d": 0.58, "La 4f": 0.042, "Pt 5d": 0.11}}, "structure": {"cell": {"a": 5.021, "b": 15.018, "c": 7.038}, "sites": [["Ca", "2a", 0, 0, 0], ["Ca", "2d", 0, 0, 0.5], ["Ca", "4i", 0, 0.3333, 0], ["La", "4j", 0, 0.338, 0.5], ["Pt", "4l", 0, 0.5, 0.2439], ["Pt", "8n", 0, 0.1683, 0.2505]], "relaxed_in": "r²SCAN", "starting_structure": "a calculated one from the Alexandria database"}, "ground_state": {"method": "r²SCAN", "program": "our DFT code", "energy_above_hull_meV_per_atom": 46, "magnetic_order": "none"}, "notes_on_the_results": {"notes": ["Within 1.5 eV of the Fermi level the density of states, per eV and atom and averaged over about 0.1 eV, is highest (0.73) at −1.20 eV. Within 1.5 eV of the Fermi level it is lowest (0.099) at −0.65 eV."]}, "run_times": {"this_property": ["Our DFT code, r²SCAN single point with density of states, 2 runs (12 atoms, 320 k-points, 1,960-point k-mesh for the density of states): 56 to 65 s each on 16 vCPUs (AMD EPYC).", "Of these, the runs added for the analysis of the shells (methods run: r²SCAN) used 17 vCPU-minutes.", "Of these, the runs added for the analysis of the Fermi level (methods run: r²SCAN) used 15 vCPU-minutes.", "A calculation may also rest on runs that weren't added for it."]}}